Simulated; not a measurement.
{"formula": "CsKTiSeS2", "space_group": "C2/m", "property": "relaxed structure and formation energy", "method": {"name": "r²SCAN+rVV10", "program": "dft"}, "notes": ["The hull is built from a list of measured and predicted phases of these elements, in the same method. Most of those were relaxed by a learned potential and then loosely by DFT, which in a few left the potential's cell as it was.", "In our tests the cohesive energies of 22 transition metals missed by 0.4 eV per atom on average, and a compound carries its elements' errors in proportion.", "A label such as S1 counts that element's sites, in the structure's order.", "Our list of phases has no other structure of this formula, so none was compared.", "The gap in r²SCAN+rVV10 is typically 20 to 30% too narrow, by our tests."], "values": {"formation_energy_eV_per_atom": -1.56, "energy_above_hull_meV_per_atom": 41, "cohesive_energy_eV_per_atom": 4.14, "band_gap_eV": 1.51, "gap_is_direct": true, "least_direct_gap_eV": 1.51, "density_g_per_cm3": 3.11, "volume_Å3_per_atom": 32.34, "magnetic_order": "none", "dimensions_of_bonding": 3, "is_polar": false, "nearest_neighbours_Å": {"Ti–S": 2.19, "Ti–Se": 2.34, "K–S": 3.19, "Cs–S": 3.51}, "neighbours": {"Cs": "4 S (1 at 3.51, 1 at 3.56 and 2 at 3.94 Å) and 3 Se (2 at 3.59 and 1 at 3.64 Å) [2 more S at 4.39 Å]", "K": "5 S (1 at 3.19, 2 at 3.44 and 2 at 3.57 Å) and 2 Se at 3.25 and 3.27 Å", "Ti": "3 S (1 at 2.19 and 2 at 2.34 Å) and 1 Se at 2.34 Å [TiS₃Se tetrahedron, angles 95 to 112°]", "Se": "1 Ti at 2.34 Å, 2 K at 3.25 and 3.27 Å and 3 Cs (2 at 3.59 and 1 at 3.64 Å)", "S1": "2 Ti at 2.34 Å (85° apart), 2 K at 3.44 Å and 2 Cs at 3.94 Å", "S2": "1 Ti at 2.19 Å, 3 K (1 at 3.19 and 2 at 3.57 Å) and 2 Cs at 3.51 and 3.56 Å"}, "shortest_distances_of_other_pairs_Å": {"Ti–Ti": 3.17, "K–Ti": 3.89}, "lowest_mixture_of_other_formulas": [{"formula": "Cs2TiSeS2", "space_group": "Cmcm", "share_of_atoms": 0.5, "formation_energy_eV_per_atom": -1.634, "structure_is_by_analogy": true}, {"formula": "K2TiSeS2", "space_group": "Cmcm", "share_of_atoms": 0.5, "formation_energy_eV_per_atom": -1.569, "structure_is_from": "OQMD"}], "energy_above_that_mixture_meV_per_atom": 41}, "structure": {"cell": {"a": 13.861, "b": 7.053, "c": 9.983, "beta": 127.32}, "sites": [["Cs", "4i", 0.1902, 0, 0.8145], ["K", "4i", 0.4154, 0, 0.6501], ["Ti", "4i", 0.1211, 0, 0.1872], ["Se", "4i", 0.3157, 0, 0.2576], ["S", "4g", 0, 0.244, 0], ["S", "4i", 0.1259, 0, 0.4105]], "relaxed_in": "r²SCAN+rVV10", "before_relaxation": {"source": "a calculated one from the Open Quantum Materials Database", "space_group": "P-1", "cell": {"a": 7.212, "b": 7.851, "c": 8.641, "alpha": 76.06, "beta": 70.11, "gamma": 65.11}, "sites": [["Cs", "2i", 0.1613, 0.4452, 0.1984], ["K", "2i", 0.4142, 0.8128, 0.3612], ["Ti", "2i", 0.1325, 0.9413, 0.8196], ["Se", "2i", 0.3283, 0.6267, 0.7577], ["S", "2i", 0.1477, 0.1476, 0.5956], ["S", "2i", 0.2171, 0.0183, 0.0261]]}}, "notes_on_the_results": {"notes": ["DFT reaches this structure both by itself and after a learned potential has taken the relaxation's first steps. No distortion of lower symmetry was looked for, except any that an order of spins or orbitals brings, so the crystal may be unstable against one.", "The crystal's relaxation began in space group P-1 with 12 atoms in the primitive cell, and ended within 0.03 Å of the higher symmetry of space group C2/m.", "Through its 1 Se and 3 S, Ti shares an edge with 1 Ti. That count leaves out Cs and K.", "The formation energy is relative to bcc Cs, bcc K, ω-Ti (lower in r²SCAN+rVV10 than its usual form), trigonal Se and orthorhombic S₈.", "No moments survive from a start with parallel spins.", "The band gap is direct, at Γ."], "on_the_method": {"known_error": "On compounds with a large volume per atom in our tests, it missed measured formation enthalpies by 0.06 eV per atom and volumes by 1.7% on average. Its competing phases and elements may have used any of our builds. Put on one zero, their energies agreed within 0.13 meV per atom in nine of ten, but about one magnetic run in fifty ended in another state."}}, "run_times": {"relaxation_and_ground_state": ["The learned potential PET-MAD, first guess at the structure, which DFT may not use (12 atoms): 9 s on 4 vCPUs (AMD EPYC).", "r²SCAN+rVV10 single point, 2 runs (12 atoms, 36 k-points, spin-polarised): 14 to 17 s each on 16 vCPUs (Intel Xeon).", "r²SCAN+rVV10 relaxation, 4 runs (12 atoms): from 11 s (36 k-points, 4 steps) to 20 s (120 k-points, 2 steps) on 16 vCPUs, summing to 63 s.", "r²SCAN+rVV10 single point with band energies, 3 runs (12 atoms, 36 k-points): from 5 s (bands at 30 k-points) to 18 s (bands at 15 k-points) on 16 vCPUs, summing to 37 s.", "Together these used 36 vCPU-minutes."]}}